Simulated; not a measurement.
{"formula": "TiNb2Ir5", "space_group": "Pbam", "property": "orbital make-up of the electronic states", "method": {"name": "r²SCAN, with Löwdin's projections of the states", "program": "our DFT code", "known_error": "In our tests on 61 crystals, our DFT code and VASP agreed within 0.05 eV on a centre and 1 point on a share nine times in ten, but another choice of orbitals often changes a share by 10 to 60% of itself, and typically moves a centre by 0.1 eV, or by 0.3 for an early metal's d and 0.7 for a metal's p."}, "notes": ["Our DFT code projects the states on free atoms' orbitals, made orthogonal by Löwdin's method, and our own script averages over energy, so counts and shares are approximate.", "A shell's centre is the mean energy of the middle 80% of its filled states, over all its element's atoms, and its marks are the means around their 10% and 90% points. Its count includes its share of the bonds, so a formally empty shell has one too.", "Energies are from the Fermi level, and states are counted down to −12 eV, or −17 for Ti 3d and Nb 4d. A shell may have gaps between its marks, so its centre is a mean and needn't be a level. Weight in a distant band can pull a mark far out, and the centre too.", "Densities of states are of both spins, and are converged to about 5%, except beside narrow peaks and in dips. Those at the Fermi level are averaged over about 0.1 eV, so beside a steep edge they take in its tail.", "The rest of the states lies in shells that aren't named, such as most elements' outer s, or in no orbital, as between the atoms. Most metals' empty p shells aren't projected on, so their neighbours' counts and shares take in part of that weight.", "These states are calculated without spin–orbit coupling, which would split Ir 5d."], "values": {"filled_shells": {"Ti 3d": {"electrons_per_atom": 2.8, "centre_eV": -2.52, "lower_mark_eV": -5.4, "upper_mark_eV": -0.3}, "Nb 4d": {"electrons_per_atom": 4.1, "centre_eV": -3.68, "lower_mark_eV": -6.3, "upper_mark_eV": -0.9}, "Ir 5d": {"electrons_per_atom": 7.9, "centre_eV": -3.63, "lower_mark_eV": -5.9, "upper_mark_eV": -1.4}}, "states_at_the_fermi_level_per_eV_per_atom": 0.54, "mean_states_per_eV_per_atom_in_ranges_from_the_fermi_level": {"−1.5 to 0 eV": 0.64, "−0.3 to 0 eV": 0.53, "0 to 0.3 eV": 0.67, "0 to 1.5 eV": 0.89}, "shares_at_the_fermi_level_percent": {"Ir 5d": 40, "Nb 4d": 27, "Ti 3d": 22, "the rest": 11}, "states_at_the_fermi_level_per_eV_per_atom_of_its_element": {"Ti 3d": 0.93, "Nb 4d": 0.59, "Ir 5d": 0.35}}, "structure": {"cell": {"a": 5.558, "b": 11.042, "c": 3.964}, "sites": [["Ti", "2a", 0, 0, 0], ["Nb", "4h", 0.2077, 0.3634, 0.5], ["Ir", "2c", 0, 0.5, 0], ["Ir", "4g", 0.0272, 0.7523, 0], ["Ir", "4h", 0.2268, 0.1177, 0.5]], "relaxed_in": "r²SCAN", "starting_structure": "a calculated one from the Alexandria database"}, "ground_state": {"method": "r²SCAN", "program": "our DFT code", "energy_above_hull_meV_per_atom": 59, "magnetic_order": "none"}, "notes_on_the_results": {"notes": ["Within 1.5 eV of the Fermi level the density of states, per eV and atom and averaged over about 0.1 eV, is highest (1.22) at +1.45 eV. Within 1.5 eV of the Fermi level it is lowest (0.47) at −0.45 eV."]}, "run_times": {"this_property": ["Our DFT code, r²SCAN single point with density of states (16 atoms, 252 k-points, 1,224-point k-mesh for the density of states): 2.3 min on 16 vCPUs (Intel Xeon)."]}}